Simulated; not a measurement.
{"formula": "V6C5", "space_group": "C2/m", "property": "electric field gradients and quadrupole couplings", "method": {"name": "r²SCAN", "program": "dft", "known_error": "In our tests on 74 crystals, 83 quadrupole couplings of various elements lay typically 10% from the measured ones, and within 25% four times in five, though small ones can be far off."}, "notes": ["The gradients are for atoms at rest. Vzz is the tensor's principal value of largest size. A coupling is the size of eQVzz/h, for the isotope's tabulated quadrupole moment Q (Stone, IAEA, INDC(NDS)-0833, 2021). A site's number counts its element's sites in the structure's order.", "At C1, C2 and C3, a coarser mesh of k-points may change the gradient by up to a quarter, or by 0.04 × 10²¹ V/m² where it is small."], "values": {"sites": {"V1": {"Vzz_1e21_V_per_m2": 2.53, "asymmetry": 0.66, "Vzz_axis": "towards a neighbouring C", "isotope": "51V", "quadrupole_coupling_size_MHz": 3.18, "highest_NQR_line_MHz": 0.65}, "V2": {"Vzz_1e21_V_per_m2": 3.42, "asymmetry": 0.18, "Vzz_axis": "towards a neighbouring C", "isotope": "51V", "quadrupole_coupling_size_MHz": 4.3, "highest_NQR_line_MHz": 0.918}, "C1": {"Vzz_1e21_V_per_m2": -1.2, "asymmetry": 0.22}, "C2": {"Vzz_1e21_V_per_m2": 0.65, "asymmetry": 0.21}, "C3": {"Vzz_1e21_V_per_m2": 0.28, "asymmetry": 0.72}}}, "structure": {"cell": {"a": 5.09, "b": 8.78, "c": 5.067, "beta": 109.67}, "sites": [["V", "4i", 0.2311, 0, 0.7695], ["V", "8j", 0.2345, 0.1805, 0.2446], ["C", "2a", 0, 0, 0], ["C", "4g", 0, 0.336, 0], ["C", "4h", 0, 0.1662, 0.5]], "relaxed_in": "r²SCAN", "starting_structure": "a calculated one from the Alexandria database"}, "ground_state": {"method": "r²SCAN", "program": "dft", "energy_above_hull_meV_per_atom": 0, "magnetic_order": "none"}, "notes_on_the_results": {"notes": ["By Löwdin's projections, V1's d orbitals hold 3.83 electrons, and dxy + dx²−y² − (dxz + dyz)/2 − dz² is −0.09, with z along the axis of Vzz; V2's d orbitals hold 3.84 electrons, and dxy + dx²−y² − (dxz + dyz)/2 − dz² is −0.05, with z along the axis of Vzz. These counts move charge from anions to cations, so they compare only between sites with like neighbours, and to about 0.03 electron. A positive imbalance makes Vzz more positive, but uneven p orbitals, which aren't counted, often outweigh it."]}, "run_times": {"this_property": ["r²SCAN single point with electric field gradients, 2 runs (11 atoms): 9 s (864 k-points) and 17 s (2,028 k-points) on 16 vCPUs (AMD EPYC).", "r²SCAN single point (11 atoms, 864 k-points): 10 s on 16 vCPUs (AMD EPYC).", "Together these used 9.6 vCPU-minutes."]}}